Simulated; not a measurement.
{"material": "amorphous AlLuO₃ on InAs", "family": "amorphous insulators on silicon, germanium and other cubic channels", "design": {"channel": "InAs", "host": "Al", "guest": "Lu", "share": 0.5, "nitrogen": 0}, "what": "band alignment of amorphous AlLuO₃ and InAs(001), as the mean of 10 stacks", "method": "A stack is periodic, with two abrupt interfaces on InAs(001), and has no native oxide, interlayer, hydrogen or fixed charge. Both of the channel's faces end in In. The insulator has just enough extra anions to take the electrons of the faces' cut bonds. The insulator was melted and quenched between the faces by the learned potential PET-MAD, with every mass set to 25 u, under restraints that keep the channel whole, its back bonds free of anions, the anions apart and the film unpolarised. Then r²SCAN relaxed it for up to about eight steps at one k-point, with the channel's inner planes held, and lined up the two sides by the potentials at their atoms. The insulator's edges are medians over 6 cells of the glass alone, which PET-MAD quenched and r²SCAN relaxed. They are from PBE0 with 1/ε∞ of exact exchange, in one snapshot of PET-MAD's zero-point and 300 K vibrations. The channel's edges are HSE06's at r²SCAN's lattice, with the valence edge raised as spin–orbit coupling raises r²SCAN's. The code is our DFT code, but for the channel's lattice and spin–orbit shift and the glass's ε∞, which are VASP's. The optical permittivity is from r²SCAN in VASP.", "check_against_measurements": {"summary": "This method failed its check, against internal photoemission from one group on 12 channels and photoemission from seven groups on silicon. Between channels, a change in the insulator's conduction edge over the channel's valence edge was 0.68 eV off (root mean square), where 0.5 was allowed and predicting no change gives 0.70. A change of insulator was 0.69 eV off for electrons, against 0.64, and 0.87 for holes, against 0.92. Without silica, both were about twice as far off as predicting no change. Against internal photoemission, the conduction edges of insulators other than silica lay 0.5 eV too low on silicon, on average, and 0.5 eV too high on germanium. Barriers for holes were 0.7 eV too high on average, and Al₂O₃'s and HfO₂'s on silicon 0.9 to 2.3 eV too high. Nine of the alloy channels weren't compared, SiGe among them. The channel's gap, which the barrier for electrons subtracts, is unchecked, as are the density, the permittivity and the bonds.", "properties": {}}, "caveats": ["The potential feels no long-range field, and it sets where the ions near the interface end up, and so the interface's dipole. Melting eight pairs again in r²SCAN moved their mean barriers by up to 0.7 eV, and the standard errors leave that out.", "A stack has a gap if r²SCAN gives it over 0.3 eV at its one k-point. The others are averaged in, and the mean is unsound if they are the majority.", "By our own rule, a cell is partly crystallised if its cations' strongest Bragg peak is over half a perfect crystal's. Glassy ones have 0.15 to 0.4 of it, and some lie between.", "The hybrid's gaps of these glasses can miss those of real films by about 2 eV either way. Silica's is 9.9 eV against a measured 8.9 (Afanas'ev and Stesmans, 2000)."], "against_photoemission": "This very pair wasn't compared. In the check's Al₂O₃ on InAs, the insulator's conduction edge over the channel's valence edge is 0.26 eV above one group's measured value, and the barrier for holes is 0.80 eV above what follows from that group's gap of the insulator. This design may miss by another amount.", "percent_of_stacks_with_a_gap": 100.0, "channel_gap_ev": 0.236, "values": {"electron_barrier_ev": 3.358, "hole_barrier_ev": 2.803, "insulator_gap_ev": 6.397, "density_g_cm3": 6.543, "optical_permittivity": 3.216}, "standard_errors_of_sampling": {"electron_barrier_ev": 0.088, "hole_barrier_ev": 0.066, "insulator_gap_ev": 0.07, "density_g_cm3": 0.086, "optical_permittivity": 0.035}, "standard_deviation_between_stacks_ev": 0.199, "with_the_glass_edges_from": {"r2scan": {"electron_barrier_ev": 2.657, "hole_barrier_ev": 1.248}, "hse06": {"electron_barrier_ev": 2.914, "hole_barrier_ev": 2.123}, "dielectric_dependent_pbe0_at_rest": {"electron_barrier_ev": 3.442, "hole_barrier_ev": 2.909}}, "partly_crystallised_but_counted_with_the_rest": {"stacks": "0 of 10", "cells_of_the_glass": "0 of 6"}, "definitions": "The barrier for holes is the channel's valence edge less the insulator's, and that for electrons is the insulator's conduction edge less the channel's. By our own rule, the glass's valence edge passes over one filled level for every 20 anions, which in oxides usually puts it 0.2 to 0.7 eV under the highest, and with nitrogen can put it further. Its conduction edge passes over up to as many empty levels that are spread over fewer than ten atoms.", "run_times": ["r²SCAN and HSE06 on the channel's crystal in our DFT code (8 atoms): 52 s on 16 vCPUs (AMD EPYC).", "melt, quench and vibrations of the glass with PET-MAD, 6 runs (110 atoms): 2,992 to 3,443 s each on 4 vCPUs (AMD EPYC).", "r²SCAN relaxation of the glass in our DFT code, 6 runs (110 atoms): 153 to 963 s each on 16 vCPUs (AMD EPYC, Intel Xeon).", "levels of the glass in our DFT code, once with HSE06 and twice with dielectric-dependent PBE0, 6 runs (110 atoms): 305 to 1,086 s each on 16 vCPUs (AMD EPYC, Intel Xeon).", "melt and quench of the insulator on the channel with PET-MAD, 10 runs (265 atoms): 552 to 3,161 s each on 16 vCPUs (AMD EPYC, Intel Xeon).", "r²SCAN relaxation of the stack in our DFT code, 10 runs (265 atoms): 304 to 1,078 s each on 16 vCPUs (AMD EPYC, Intel Xeon)."]}